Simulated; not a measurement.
{"formula": "LaTeF", "space_group": "P-6m2", "property": "effective masses", "method": {"name": "r²SCAN without spin–orbit coupling or phonons, as the bare bands' conductivity masses, averaged over each edge's carriers at 300 K", "program": "The DFT code and BoltzTraP2 26.3.1", "known_error": "In our tests against HSE06 with spin–orbit coupling, r²SCAN's mean masses were 8% off for the electrons of 12 semiconductors and 13% off for the holes of nine, which were mostly too light."}, "notes": ["A carrier's mass is the harmonic mean over directions.", "The distance to the next band is the least at one k-point, among the states within 0.1 eV of the edge.", "Spin–orbit coupling on its heavy atoms can change the masses markedly.", "Spin–orbit coupling splits a degenerate valence top, and can make the holes' density-of-states mass lighter.", "The remaining notes are on the crystal's structure and ground state.", "With spin–orbit coupling a gap in r²SCAN is usually too narrow, so it needn't be nearer the real one than the gap without."], "structure": {"cell": {"a": 4.307, "c": 4.554}, "sites": [["La", "1a", 0, 0, 0], ["Te", "1d", "1/3", "2/3", 0.5], ["F", "1e", "2/3", "1/3", 0]], "relaxed_in": "r²SCAN", "starting_structure": "a calculated one from the Alexandria database"}, "values": {"electron_mass_mₑ": 0.34, "electron_masses_by_direction_mₑ": {"in the ab plane": 0.35, "along c": 0.31}, "electron_density_of_states_mass_mₑ": 0.32, "effective_density_of_conduction_states_at_300_K_per_cm3": 4.5e+18, "conduction_bottom_at": "Γ", "distance_to_the_next_conduction_band_eV": 1.39, "hole_mass_mₑ": 0.92, "hole_masses_by_direction_mₑ": {"in the ab plane": 0.85, "along c": 1.1}, "hole_density_of_states_mass_mₑ": 1.4, "effective_density_of_valence_states_at_300_K_per_cm3": 4.4e+19, "valence_top_at": "Γ", "distance_to_the_next_valence_band_eV": 0.0}, "ground_state": {"method": "r²SCAN", "program": "dft", "energy_above_hull_meV_per_atom": 0, "magnetic_order": "none"}, "notes_on_the_results": {"notes": ["Two bands meet at the valence top, to within 5 meV.", "The remaining notes are on the crystal's structure and ground state.", "At its size, the gap in r²SCAN is typically 20 to 40% too narrow, by our tests, and can be under half the real one."]}, "run_times": {"this_property": ["r²SCAN single point with band energies, 6 runs (3 atoms, 135 k-points): from 4 s (bands at 70 k-points) to 10 s (bands at 320 k-points) on 4 vCPUs (AMD EPYC), summing to 42 s.", "BoltzTraP2, band interpolation and Boltzmann transport (3 atoms, 3 bands, 226 irreducible k-points): 25 s on 4 vCPUs (AMD EPYC).", "Together these used 4.5 vCPU-minutes."]}}